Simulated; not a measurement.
{"formula": "EuY3(PO4)4", "space_group": "Cm", "property": "Bader charges", "method": {"name": "r²SCAN, with Bader's analysis of the density", "program": "our DFT code", "known_error": "In our tests on over 100 crystals, our DFT code's and VASP's mean charges of an element differed by 0.01 e in the median, and by about 0.3 e at most, in perchlorates, where our DFT code's match a calculation with all the electrons."}, "notes": ["A Bader charge is not an oxidation state: in a salt it's usually smaller, and in an alloy it also counts how the atoms share the space.", "Our own script averages the atoms' charges, and gives any maximum of the density on a bond between two like atoms of a non-metal or metalloid to those atoms.", "The remaining notes are on the crystal's structure and ground state.", "r²SCAN puts Eu's filled 4f levels too high, which narrows the gap of a compound of divalent Eu or closes it, and its volume can be 5% too small. It also binds trivalent Eu too weakly, by about 0.6 eV for each Eu atom beyond its usual error, in our test against measurement.", "Beside the open 4f shell of trivalent Ce, Eu or Yb, the gap in r²SCAN usually opens at the 4f levels, and was 4 to 8 times too narrow in our tests on five oxides.", "r²SCAN can choose the wrong magnetic order, or give one to a crystal that really has none."], "caution": "The crystal's structure or ground state is in some doubt; see the notes after the results.", "structure": {"cell": {"a": 9.204, "b": 6.937, "c": 9.204, "beta": 97.84}, "sites": [["Eu", "2a", 0, 0, -0.0009], ["Y", "2a", 0.1255, 0, 0.6238], ["Y", "2a", 0.5004, 0, 0.4996], ["Y", "2a", 0.6256, 0, 0.1256], ["P", "2a", 0.2522, 0, 0.2511], ["P", "2a", 0.3767, 0, 0.8728], ["P", "2a", 0.7485, 0, 0.748], ["P", "2a", 0.8743, 0, 0.3765], ["O", "2a", 0.2104, 0, 0.8792], ["O", "2a", 0.2441, 0, 0.4174], ["O", "2a", 0.3842, 0, 0.7066], ["O", "2a", 0.4187, 0, 0.2434], ["O", "2a", 0.708, 0, 0.384], ["O", "2a", 0.7399, 0, 0.9142], ["O", "2a", 0.8809, 0, 0.2101], ["O", "2a", 0.9146, 0, 0.7391], ["O", "4b", 0.1694, 0.3256, 0.6689], ["O", "4b", 0.1739, 0.1751, 0.1727], ["O", "4b", 0.4559, 0.1726, 0.9536], ["O", "4b", 0.4545, 0.3261, 0.4552]], "relaxed_in": "r²SCAN", "starting_structure": "a guess, made by putting other elements into another crystal's structure, and relaxing or resizing it with learned potentials"}, "values": {"mean_charges_e": {"Eu": 2.24, "Y": 2.35, "P": 3.88, "O": -1.55}, "mean_basin_volumes_Å3": {"Eu": 14.0, "Y": 11.8, "P": 2.7, "O": 14.4}}, "ground_state": {"method": "r²SCAN", "program": "our DFT code", "energy_above_hull_meV_per_atom": 3, "magnetic_order": "antiferromagnetic"}, "notes_on_the_results": {"notes": ["The remaining notes are on the crystal's structure and ground state.", "Its Eu has a moment of about 6 μB, which marks it as trivalent, or nearly so. The real trivalent ion has no moment in its ground state, since its orbital moment, which is left out here, cancels its spin. r²SCAN also puts its one empty majority-spin 4f level at or just above the Fermi level, which closes any real gap or makes it far too narrow.", "In its magnetic order, a distortion shifts atoms by up to 0.02 Å, which is averaged out in the structure that is given."]}, "run_times": {"this_property": ["Our DFT code, r²SCAN single point with Bader charges (48 atoms, 64 k-points, spin-polarised): 15 min on 16 vCPUs (Intel Xeon)."]}}